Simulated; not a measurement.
{"formula": "La3SbS6", "space_group": "Cmc2_1", "property": "Seebeck coefficient against doping and temperature", "of": {"carriers": "electrons"}, "method": {"name": "Boltzmann equation at a constant relaxation time, on HSE06's bands with spin–orbit coupling, as our own script fitted them to its levels and r²SCAN's", "program": "The DFT code and BoltzTraP2 26.3.1", "known_error": "In our only tests with gaps over 1 eV in r²SCAN, on three oxides and TiCoSb, whose gaps reach 2.2 eV, it fell short of all 14 measured coefficients, typically by a third. Our checks add no k-points between the lines that a note describes, so a value can occasionally be off by several times what they show, above all where many bands cross near an edge, as in a supercell."}, "notes": ["Each mass is that of one parabolic band with as many electrons and the same conductivity or Seebeck coefficient.", "The values without an axis are for grains of all orientations side by side.", "While one sign of carrier conducts, the coefficient depends on how the relaxation time changes with energy, and not on its length. The second set of values has scattering in proportion to the density of states, which in doped crystals missed measurements by more, nearly always falling short, and sometimes had the wrong sign.", "The highest power factor is sought among the dopings of 10¹⁷ to 10²¹ per cm³ that give the coefficient the carriers' own sign, and leave the Fermi level within 0.5 eV of the gap.", "Doping only moves the Fermi level in the static crystal's bands, which is crude at 10²¹ per cm³. Phonon drag and polarons are left out, and whether the crystal can be so doped or so heated isn't calculated.", "The remaining notes are on the crystal's structure and ground state.", "The gap in r²SCAN+rVV10 is typically 20 to 30% too narrow, by our tests."], "structure": {"cell": {"a": 11.065, "b": 13.846, "c": 7.078}, "sites": [["La", "4a", 0, 0.0998, 0], ["La", "8b", 0.186, 0.3979, 0.0814], ["Sb", "4a", 0, 0.326, 0.6091], ["S", "4a", 0, 0.2699, 0.2306], ["S", "4a", 0, 0.4849, 0.8358], ["S", "8b", 0.162, 0.2412, 0.7846], ["S", "8b", 0.1638, 0.024, 0.2892]], "relaxed_in": "r²SCAN+rVV10", "starting_structure": "a calculated one from the Alexandria database"}, "values": {"net_doping_per_cm3": [1e+18, 1e+19, 1e+20, 1e+21], "seebeck_coefficient_microvolt_per_K": {"300 K": [-580, -384, -197, null], "600 K": [-669, -471, -276, null], "900 K": [-709, -511, -313, -120]}, "seebeck_coefficient_with_scattering_by_density_of_states_microvolt_per_K": {"300 K": [-520, -324, -146, null], "600 K": [-614, -416, -223, null], "900 K": [-665, -467, -271, null]}, "seebeck_coefficient_by_axis_microvolt_per_K": {"a": {"300 K": [-584, -387, -200, null], "600 K": [null, null, null, null], "900 K": [null, null, null, null]}, "b": {"300 K": [-585, -388, -200, null], "600 K": [null, null, null, null], "900 K": [null, null, null, null]}, "c": {"300 K": [-565, -369, -187, null], "600 K": [-672, -474, -281, null], "900 K": [-725, -527, -330, -146]}}, "conductivity_over_relaxation_time_1e18_per_ohm_m_s": {"300 K": [0.022, 0.22, 2.1, null], "600 K": [null, null, null, null], "900 K": [null, null, null, null]}, "conductivity_over_relaxation_time_by_axis_1e18_per_ohm_m_s": {"a": {"300 K": [0.022, 0.22, 2.2, null], "600 K": [null, null, null, null], "900 K": [null, null, null, null]}, "b": {"300 K": [0.031, 0.3, 3.0, null], "600 K": [null, null, null, null], "900 K": [null, null, null, null]}, "c": {"300 K": [0.014, 0.14, 1.3, null], "600 K": [0.011, 0.11, 1.1, null], "900 K": [0.0098, 0.098, 0.96, 8.5]}}, "undoped_seebeck_coefficient_microvolt_per_K": {"900 K": null}, "undoped_seebeck_coefficient_with_scattering_by_density_of_states_microvolt_per_K": {"900 K": null}, "undoped_seebeck_coefficient_by_axis_microvolt_per_K": {"a": {"900 K": null}, "b": {"900 K": null}, "c": {"900 K": null}}, "undoped_conductivity_over_relaxation_time_1e18_per_ohm_m_s": {"900 K": null}, "undoped_conductivity_over_relaxation_time_by_axis_1e18_per_ohm_m_s": {"a": {"900 K": null}, "b": {"900 K": null}, "c": {"900 K": 5.1e-05}}, "undoped_carriers_of_each_sign_per_cm3": {"900 K": 2300000000000000.0}, "fermi_level_above_the_conduction_band_bottom_eV": {"300 K": [-0.11, -0.05, 0.02, 0.16], "600 K": [-0.28, -0.16, -0.03, 0.14], "900 K": [-0.47, -0.29, -0.11, 0.11]}, "conductivity_mass_in_electron_masses": {"300 K": [1.3, 1.3, 1.3, null], "600 K": [null, null, null, null], "900 K": [null, null, null, null]}, "seebeck_mass_in_electron_masses": {"300 K": [2.0, 2.0, 2.0, null], "600 K": [2.0, 2.0, 1.9, null], "900 K": [1.8, 1.8, 1.8, 1.5]}, "highest_power_factor_over_relaxation_time_1e10_W_per_m_K2_s": {"300 K": null, "600 K": null, "900 K": null}, "doping_at_that_power_factor_per_cm3": {"300 K": null, "600 K": null, "900 K": null}, "seebeck_coefficient_at_that_power_factor_microvolt_per_K": {"300 K": null, "600 K": null, "900 K": null}, "gap_of_these_bands_eV": 1.96}, "ground_state": {"method": "r²SCAN+rVV10", "program": "dft", "energy_above_hull_meV_per_atom": 49, "magnetic_order": "none"}, "notes_on_the_results": {"notes": ["The bands are r²SCAN's, corrected by a fit to HSE06's own levels at 35 k-points. Near the edges the fit misses a point that is left out of it by about 6 meV, on average.", "The bands have a gap of 1.96 eV. HSE06 places f bands only roughly, so these results would be unreliable if the narrow f bands of La lay near a band edge, which this calculation doesn't tell.", "Within 0.3 eV of their bottom, the conduction bands have minima at a point near k = (0, 0, 0.23) (2 valleys) and at the zone-boundary point k = (0, 1, 0) (one valley, 0.16 eV higher). Here k is in the reciprocal axes of the conventional cell. Valleys with a barrier of under 15 meV between them count as one. Where two bands cross, the interpolation can make the crossing look like a valley.", "The sums count the calculated bands' states within 1.2 eV of the band edges, with BoltzTraP2's limit on the Fermi function's argument (fd._FD_XMAX) set to 60. For the second set, our script finds the mean squared velocity at each energy in bins of 0.005 meV, on up to eight randomly shifted k-meshes.", "BoltzTraP2 interpolated the bands from 1,494 k-points that symmetry leaves distinct, and misses further points near the edges by about 1 meV. The crystal's lattice planes lie up to 8.6 Å apart, so each k-point near a band edge was put on a line of 16 across the zone, at right angles to those planes. As a check, the sums were repeated with lines of half as many, with other random shifts. That changes the given tables of Seebeck coefficients and conductivities by 5% or less, with a coefficient's size taken as at least 86 μV/K and at most 500. Any that it changes by over 5%, or doesn't give, is null, as is an axis's coefficient wherever its conductivity is. So is any mass or power factor that rests on one, or itself changes by over 10%, or whose best doping isn't settled.", "The undoped values hang on the gap, and the coefficient above all on the assumption that electrons and holes have the same relaxation time. At 900 K they hold only for a perfect crystal, since a real one's defects can outnumber so few carriers. At 300 and 600 K so few carriers cross the gap that they aren't given."]}, "run_times": {"this_property": ["r²SCAN single point (20 atoms, 16 k-points): 22 s on 4 vCPUs (AMD EPYC).", "r²SCAN single point (20 atoms, 90 k-points): 33 s on 16 vCPUs (Intel Xeon).", "r²SCAN single point with band energies, 2 runs (20 atoms, 16 k-points): 20 s (bands at 40 k-points) and 33 s (bands at 48 k-points) on 16 vCPUs (AMD EPYC).", "r²SCAN+SOC single point with band energies, 5 runs (20 atoms, 16 k-points): from 15 s (bands at 5 k-points) to 4.4 min (bands at 72 k-points) on 16 vCPUs, summing to 11 min.", "Gaussian-process model of a hybrid's correction to the bands, 3 runs: 2 s each on 4 vCPUs (AMD EPYC), summing to 6 s.", "HSE06+SOC single point with band energies, 3 runs (20 atoms, 8 k-points, light settings): from 4.4 min (bands at 9 k-points) to 12 min (bands at 12 k-points) on 32 vCPUs (Intel Xeon), summing to 23 min.", "r²SCAN+SOC single point with band energies, 18 runs (20 atoms, 16 k-points): from 2.5 min to 9.8 min (both of those: bands at 76 k-points) on 16 vCPUs (Intel Xeon), summing to 83 min.", "BoltzTraP2, band interpolation and Boltzmann transport, 2 runs (20 atoms, 24 bands): 20 s (722 irreducible k-points) and 30 s (1,494 irreducible k-points) on 4 vCPUs (AMD EPYC).", "BoltzTraP2, band interpolation and search for valleys (20 atoms, 24 bands, 139 irreducible k-points): 4 s on 4 vCPUs (AMD EPYC).", "Together these used 37 vCPU-hours."]}}